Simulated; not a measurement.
{"formula": "PdTi3Te6", "space_group": "R-3", "property": "orbital make-up of the electronic states", "method": {"name": "r²SCAN, with Löwdin's projections of the states", "program": "our DFT code", "known_error": "In our tests on 61 crystals, our DFT code and VASP agreed within 0.05 eV on a centre and 1 point on a share nine times in ten, but another choice of orbitals often changes a share by 10 to 60% of itself, and typically moves a centre by 0.1 eV, or by 0.3 for an early metal's d and 0.7 for a metal's p."}, "notes": ["Our DFT code projects the states on free atoms' orbitals, made orthogonal by Löwdin's method, and our own script averages over energy, so counts and shares are approximate.", "A shell's centre is the mean energy of the middle 80% of its filled states, over all its element's atoms, and its marks are the means around their 10% and 90% points. Its count includes its share of the bonds, so a formally empty shell has one too.", "Energies are from the Fermi level, and states are counted down to −12 eV, or −17 for Ti 3d, Te 5s and Te 5p. A shell may have gaps between its marks, so its centre is a mean and needn't be a level. Weight in a distant band can pull a mark far out, and the centre too.", "Densities of states are of both spins, and are converged to about 5%, except beside narrow peaks and in dips. Those at the Fermi level are averaged over about 0.1 eV, so beside a steep edge they take in its tail.", "The rest of the states lies in shells that aren't named, such as most elements' outer s, or in no orbital, as between the atoms. Most metals' empty p shells aren't projected on, so their neighbours' counts and shares take in part of that weight.", "These states are calculated without spin–orbit coupling, which would split Te 5p."], "structure": {"cell": {"a": 6.681, "c": 19.739}, "sites": [["Pd", "3a", 0, 0, 0], ["Ti", "3b", 0, 0, 0.5], ["Ti", "6c", 0, 0, 0.1634], ["Te", "18f", 0.0018, 0.3428, 0.9178]], "relaxed_in": "r²SCAN", "starting_structure": "a calculated one from the Open Quantum Materials Database"}, "values": {"filled_shells": {"Pd 4d": {"electrons_per_atom": 9.3, "centre_eV": -3.1, "lower_mark_eV": -4.8, "upper_mark_eV": -1.2}, "Ti 3d": {"electrons_per_atom": 2.9, "centre_eV": -2.37, "lower_mark_eV": -5.8, "upper_mark_eV": -0.5}, "Te 5s": {"electrons_per_atom": 1.8, "centre_eV": -11.64, "lower_mark_eV": -12.4, "upper_mark_eV": -8.9}, "Te 5p": {"electrons_per_atom": 4.4, "centre_eV": -3.3, "lower_mark_eV": -5.2, "upper_mark_eV": -1.3}}, "states_at_the_fermi_level_per_eV_per_atom": 0.48, "mean_states_per_eV_per_atom_in_ranges_from_the_fermi_level": {"−1.5 to 0 eV": 0.49, "−0.3 to 0 eV": 0.38, "0 to 0.3 eV": 0.66, "0 to 1.5 eV": 1.2}, "shares_at_the_fermi_level_percent": {"Ti 3d": 54, "Te 5p": 31, "Pd 4d": 9, "Te 5s": 2, "the rest": 4}, "states_at_the_fermi_level_per_eV_per_atom_of_its_element": {"Pd 4d": 0.45, "Ti 3d": 0.86, "Te 5s": 0.016, "Te 5p": 0.24}}, "ground_state": {"method": "r²SCAN", "program": "our DFT code", "energy_above_hull_meV_per_atom": 27, "magnetic_order": "none"}, "notes_on_the_results": {"notes": ["Within 1.5 eV of the Fermi level the density of states, per eV and atom and averaged over about 0.1 eV, is highest (2.41) at +1.00 eV. It stays above half of that from +0.88 to +1.38 eV. Within 1.5 eV of the Fermi level it is lowest (0.28) at the upper end of that range."]}, "run_times": {"this_property": ["Our DFT code, r²SCAN single point with density of states (10 atoms, 7×7×7 k-mesh, 12×12×12 k-mesh for the density of states): 36 s on 16 vCPUs (AMD EPYC)."]}}